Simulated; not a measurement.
{"formula": "AcZn2AlSi", "space_group": "Imm2", "property": "relaxed structure and formation energy", "method": {"name": "r²SCAN", "program": "dft", "known_error": "On alloys and other crystals with few anions or none in our tests, it missed measured formation enthalpies by 0.05 eV per atom and volumes by 1.5% on average."}, "notes": ["A learned potential took the relaxation's first steps, and DFT finished it. No distortion of lower symmetry was looked for, except any that an order of spins or orbitals brings, so the crystal may be unstable against one.", "The values with spin–orbit coupling rest on a further run, with no atom moved. All the others leave it out.", "The hull is built from a list of measured and predicted phases of these elements, in the same method. Most of those were relaxed by a learned potential and then loosely by DFT, which in a few left the potential's cell as it was.", "The states at the Fermi level are averaged over about 0.1 eV.", "A label such as Zn1 counts that element's sites, in the structure's order.", "The formation energy is relative to fcc Ac, hcp Zn, fcc Al and diamond Si.", "Our list of phases has no other structure of this formula, so none was compared.", "Actinium has no stable isotope, so this crystal is radioactive."], "structure": {"cell": {"a": 4.366, "b": 4.372, "c": 10.616}, "sites": [["Ac", "2a", 0, 0, 0], ["Zn", "2a", 0, 0, 0.376], ["Zn", "2b", 0, 0.5, 0.25], ["Al", "2b", 0, 0.5, 0.7482], ["Si", "2a", 0, 0, 0.6114]], "relaxed_in": "r²SCAN", "before_relaxation": {"source": "a calculated one from the Alexandria database", "space_group": "Imm2", "cell": {"a": 4.38, "b": 4.387, "c": 10.679}, "sites": [["Ac", "2a", 0, 0, 0], ["Zn", "2a", 0, 0, 0.3772], ["Zn", "2b", 0, 0.5, 0.2496], ["Al", "2b", 0, 0.5, 0.7477], ["Si", "2a", 0, 0, 0.6118]]}}, "values": {"formation_energy_eV_per_atom": -0.44, "energy_above_hull_meV_per_atom": 4, "cohesive_energy_eV_per_atom": 3.39, "band_gap_eV": 0.0, "states_at_fermi_level_per_eV_per_atom": 0.24, "unenhanced_sommerfeld_coefficient_mJ_per_K2_per_mol_of_atoms": 0.56, "density_g_per_cm3": 6.77, "volume_Å3_per_atom": 20.26, "magnetic_order": "none", "formation_energy_with_spin_orbit_eV_per_atom": -0.439, "band_gap_with_spin_orbit_eV": 0.0, "states_at_fermi_level_with_spin_orbit_per_eV_per_atom": 0.24, "dimensions_of_bonding": 3, "is_polar": true, "nearest_neighbours_Å": {"Zn–Si": 2.5, "Zn–Zn": 2.56, "Zn–Al": 2.57, "Ac–Si": 3.31}, "neighbours": {"Ac": "4 Si at 3.31 Å, 8 Zn (4 at 3.36 and 4 at 3.44 Å) and 4 Al (2 at 3.42 and 2 at 3.45 Å)", "Zn1": "1 Si at 2.50 Å, 2 Zn at 2.56 Å, 2 Al at 2.57 Å and 4 Ac at 3.36 Å", "Zn2": "2 Zn at 2.56 Å, 2 Si at 2.63 Å, 4 Al at 3.09 Å and 4 Ac at 3.44 Å [distorted cuboctahedron]", "Al": "6 Zn (2 at 2.57 and 4 at 3.09 Å), 2 Si at 2.62 Å and 4 Ac (2 at 3.42 and 2 at 3.45 Å) [distorted cuboctahedron]", "Si": "3 Zn (1 at 2.50 and 2 at 2.63 Å), 2 Al at 2.62 Å and 4 Ac at 3.31 Å"}, "lowest_mixture_of_other_formulas": [{"formula": "AcZn2Al2", "space_group": "I4/mmm", "share_of_atoms": 0.5, "formation_energy_eV_per_atom": -0.451, "structure_is_by_analogy": true}, {"formula": "Ac3Zn2Si4", "space_group": "C2/m", "share_of_atoms": 0.268, "formation_energy_eV_per_atom": -0.678, "structure_is_from": "Alexandria"}, {"formula": "AcZn13", "space_group": "Fm-3c", "share_of_atoms": 0.151, "formation_energy_eV_per_atom": -0.244, "structure_is_by_analogy": true}, {"formula": "Si", "share_of_atoms": 0.081}], "energy_above_that_mixture_meV_per_atom": 4}, "notes_on_the_results": {"notes": ["No lower state came from starting with parallel spins.", "Its electrons could fill whole bands, but these overlap the next by at least 0.83 eV."]}, "run_times": {"relaxation_and_ground_state": ["The learned potential PET-MAD, first guess at the structure, which DFT may not use (5 atoms): 12 s on 4 vCPUs (AMD EPYC).", "r²SCAN single point, 5 runs (5 atoms): from 25 s (320 k-points, light settings) to 88 s (320 k-points, spin-polarised, light settings) on 4 vCPUs (Intel Xeon), summing to 4.3 min.", "r²SCAN relaxation (5 atoms, 432 k-points, 5 steps): 91 s on 4 vCPUs (Intel Xeon).", "r²SCAN relaxation (5 atoms, 864 k-points, 4 steps): 41 s on 16 vCPUs (Intel Xeon).", "r²SCAN single point with band energies, 3 runs (5 atoms, 480 k-points): from 16 s (bands at 22 k-points) to 60 s (bands at 348 k-points) on 4 vCPUs (Intel Xeon), summing to 1.7 min.", "r²SCAN single point with band energies (5 atoms, 480 k-points, bands at 1,131 k-points): 44 s on 16 vCPUs (Intel Xeon).", "r²SCAN single point with density of states (5 atoms, 243 k-points, 1,944-point k-mesh for the density of states): 31 s on 4 vCPUs (Intel Xeon).", "r²SCAN+SOC single point with density of states (5 atoms, 243 k-points, 1,944-point k-mesh for the density of states): 53 s on 16 vCPUs (Intel Xeon).", "Together these used 70 vCPU-minutes."]}}